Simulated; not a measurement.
{"formula": "Cs2Te3", "space_group": "Cmc2_1", "property": "Seebeck coefficient against doping and temperature", "of": {"carriers": "holes"}, "method": {"name": "Boltzmann equation at a constant relaxation time, on r²SCAN's bands with spin–orbit coupling and without rVV10", "program": "The DFT code and BoltzTraP2 26.3.1", "known_error": "In our tests on 18 doped crystals with gaps under 1 eV in r²SCAN, it missed 76 measured coefficients by 24 μV/K in the median, and nine in ten by under 100. Our checks add no k-points between the lines that a note describes, so a value can occasionally be off by several times what they show, above all where many bands cross near an edge, as in a supercell."}, "notes": ["Each mass is that of one parabolic band with as many holes and the same conductivity or Seebeck coefficient. Those are of the holes alone, and count the undoped crystal's own among them.", "While one sign of carrier conducts, the coefficient depends on how the relaxation time changes with energy, and not on its length. The second set of values has scattering in proportion to the density of states, which in doped crystals missed measurements by more, nearly always falling short, and sometimes had the wrong sign.", "The highest power factor is sought among the dopings of 10¹⁷ to 10²¹ per cm³ that give the coefficient the carriers' own sign, and leave the Fermi level within 0.5 eV of the gap.", "Doping only moves the Fermi level in the static crystal's bands, which is crude at 10²¹ per cm³. Phonon drag and polarons are left out, and whether the crystal can be so doped or so heated isn't calculated.", "The remaining notes are on the crystal's structure and ground state.", "Without spin–orbit coupling, a narrow gap in r²SCAN+rVV10 of a compound of Sb, Te, Hg or Tl can be too wide as well as too narrow."], "caution": "Some of these results are doubtful; see the notes after them.", "structure": {"cell": {"a": 8.581, "b": 12.132, "c": 8.567}, "sites": [["Cs", "4a", 0, 0.0802, 0], ["Cs", "4a", 0, 0.4095, 0.2168], ["Te", "4a", 0, 0.2808, 0.6539], ["Te", "8b", 0.2495, 0.3326, 0.8516]], "relaxed_in": "r²SCAN+rVV10", "starting_structure": "a calculated one from the Materials Project"}, "values": {"net_doping_per_cm3": [1e+18, 1e+19, 1e+20, 1e+21], "seebeck_coefficient_microvolt_per_K": {"300 K": [687, 489, 291, 95], "600 K": [527, 535, 339, 139], "900 K": [-322, 116, 357, 165]}, "seebeck_coefficient_with_scattering_by_density_of_states_microvolt_per_K": {"300 K": [644, 446, 255, 88], "600 K": [-347, 486, 325, 131], "900 K": [-439, -422, 265, 160]}, "seebeck_coefficient_by_axis_microvolt_per_K": {"a": {"300 K": [692, 493, 295, 98], "600 K": [486, 541, 345, 146], "900 K": [-345, 71, 365, 176]}, "b": {"300 K": [673, 475, 276, 71], "600 K": [591, 514, 316, 111], "900 K": [null, null, 336, 137]}, "c": {"300 K": [684, 486, 288, 93], "600 K": [568, 532, 335, 133], "900 K": [-295, 164, 350, 154]}}, "conductivity_over_relaxation_time_1e18_per_ohm_m_s": {"300 K": [0.014, 0.14, 1.4, 11], "600 K": [0.012, 0.1, 0.99, 8.4], "900 K": [0.18, 0.13, 0.75, 6.6]}, "conductivity_over_relaxation_time_by_axis_1e18_per_ohm_m_s": {"a": {"300 K": [0.021, 0.21, 2.0, 17], "600 K": [0.018, 0.15, 1.5, 13], "900 K": [0.32, 0.22, 1.2, 10]}, "b": {"300 K": [0.0024, 0.024, 0.23, 1.7], "600 K": [0.0016, 0.014, 0.14, 1.1], "900 K": [null, null, 0.094, 0.76]}, "c": {"300 K": [0.02, 0.2, 2.0, 16], "600 K": [0.016, 0.14, 1.3, 11], "900 K": [0.2, 0.16, 1.0, 8.5]}}, "undoped_seebeck_coefficient_microvolt_per_K": {"600 K": -470, "900 K": -353}, "undoped_seebeck_coefficient_with_scattering_by_density_of_states_microvolt_per_K": {"600 K": -631, "900 K": -430}, "undoped_seebeck_coefficient_by_axis_microvolt_per_K": {"a": {"600 K": -510, "900 K": -370}, "b": {"600 K": null, "900 K": null}, "c": {"600 K": -414, "900 K": -332}}, "undoped_conductivity_over_relaxation_time_1e18_per_ohm_m_s": {"600 K": 0.011, "900 K": 0.2}, "undoped_conductivity_over_relaxation_time_by_axis_1e18_per_ohm_m_s": {"a": {"600 K": 0.021, "900 K": 0.36}, "b": {"600 K": null, "900 K": null}, "c": {"600 K": 0.012, "900 K": 0.22}}, "undoped_carriers_of_each_sign_per_cm3": {"600 K": 1.6e+17, "900 K": 3.2e+18}, "fermi_level_below_the_valence_band_top_eV": {"300 K": [-0.14, -0.09, -0.02, 0.06], "600 K": [-0.35, -0.23, -0.11, 0.03], "900 K": [-0.46, -0.38, -0.21, -0.01]}, "conductivity_mass_in_electron_masses": {"300 K": [1.9, 1.9, 2.0, 2.5], "600 K": [2.8, 2.8, 2.9, 3.4], "900 K": [3.7, 3.7, 3.8, 4.3]}, "seebeck_mass_in_electron_masses": {"300 K": [4.5, 4.5, 4.4, 3.4], "600 K": [3.3, 3.3, 3.2, 2.7], "900 K": [2.7, 2.7, 2.7, 2.3]}, "highest_power_factor_over_relaxation_time_1e10_W_per_m_K2_s": {"300 K": 16, "600 K": 18, "900 K": 18}, "doping_at_that_power_factor_per_cm3": {"300 K": 3e+20, "600 K": 5e+20, "900 K": 7e+20}, "seebeck_coefficient_at_that_power_factor_microvolt_per_K": {"300 K": 186, "600 K": 192, "900 K": 195}, "gap_of_these_bands_eV": 0.74}, "ground_state": {"method": "r²SCAN+rVV10", "program": "dft", "energy_above_hull_meV_per_atom": 0, "magnetic_order": "none"}, "notes_on_the_results": {"notes": ["The undoped crystal's own electrons and holes change the coefficient by 10 μV/K or more up to 10¹⁸ per cm³ at 600 K and up to 10¹⁹ at 900 K, and the second set's often at heavier doping and lower temperature too. Those values, of which some even have their sign reversed, hang on the gap, and on giving electrons and holes the same relaxation time. r²SCAN usually makes a gap too narrow. HSE06 gives these bands a gap of 1.08 eV.", "The bands have a gap of 0.74 eV, against a gap of 0.79 eV without spin–orbit coupling.", "Within 0.3 eV of their top, the valence bands have maxima at a point near k = (0.68, 0.02, 0) (2 valleys, in one spin–orbit branch), at a point near k = (0.03, 0, 0.31) (2 valleys, 0.01 eV lower), at a point near k = (0.62, 0.02, 0) (2 valleys, in one spin–orbit branch, 0.02 eV lower) and at a point near k = (0.42, 0.02, 0) (2 valleys, in one spin–orbit branch, 0.15 eV lower). Here k is in the reciprocal axes of the conventional cell. Valleys with a barrier of under 15 meV between them count as one. Where the coupling parts the spins, a valley that is named for a point may lie beside it. Where two bands cross, the interpolation can make the crossing look like a valley.", "The sums count the calculated bands' states within 1.2 eV of the band edges, with BoltzTraP2's limit on the Fermi function's argument (fd._FD_XMAX) set to 60. For the second set, our script finds the mean squared velocity at each energy in bins of 0.005 meV, on up to eight randomly shifted k-meshes.", "BoltzTraP2 interpolated the bands from 513 k-points that symmetry leaves distinct, and misses further points near the edges by about 1 meV. The crystal's lattice planes lie up to 8.6 Å apart, so each k-point near a band edge was put on a line of 12 across the zone, at right angles to those planes. As a check, the sums were repeated with lines of half as many, and with a Fourier series that is smoother from one line to the next, each time with other random shifts. That changes the given tables of Seebeck coefficients and conductivities by 5% or less, with a coefficient's size taken as at least 86 μV/K and at most 500. Any that it changes by over 5%, or doesn't give, is null, as is an axis's coefficient wherever its conductivity is. So is any mass or power factor that rests on one, or itself changes by over 10%, or whose best doping isn't settled.", "The undoped values hang on the gap, and the coefficient above all on the assumption that electrons and holes have the same relaxation time. At 300 K so few carriers cross the gap that they aren't given.", "The values without an axis are for grains of all orientations side by side. It can conduct under 5% as well along b as it does at best, so the coefficient there is of little use, and a few carriers of the other sign can set it."]}, "run_times": {"this_property": ["r²SCAN single point, 2 runs (10 atoms): 14 s (3×3×3 k-mesh) and 29 s (90 k-points) on 4 vCPUs (AMD EPYC).", "r²SCAN single point with band energies (10 atoms, 60 k-points, bands at 78 k-points): 23 s on 16 vCPUs (AMD EPYC).", "r²SCAN single point with band energies (10 atoms, 60 k-points, bands at 17 k-points): 37 s on 4 vCPUs (AMD EPYC).", "r²SCAN+SOC single point with band energies, 3 runs (10 atoms, 48 k-points): from 33 s (bands at 24 k-points) to 2.1 min (bands at 142 k-points) on 16 vCPUs (AMD EPYC), summing to 4.4 min.", "r²SCAN+SOC single point with band energies, 2 runs (10 atoms, 48 k-points): 2.6 min (bands at 130 k-points) and 4.5 min (bands at 131 k-points) on 16 vCPUs (Intel Xeon).", "BoltzTraP2, band interpolation and Boltzmann transport, 3 runs (10 atoms, 18 bands): from 11 s to 11 s (both of those: 513 irreducible k-points) on 4 vCPUs (AMD EPYC), summing to 33 s.", "BoltzTraP2, band interpolation and search for valleys (10 atoms, 18 bands, 258 irreducible k-points): 3 s on 4 vCPUs (AMD EPYC).", "Together these used 3.3 vCPU-hours."]}}